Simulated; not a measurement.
{"formula": "ZnNiCr4S8", "space_group": "F-43m", "property": "pair of antisites", "of": {"defect": "Ni and Zn on each other's sites", "charge": 0}, "method": {"name": "r²SCAN supercell, relaxed in a fixed cell", "program": "dft", "known_error": "It wasn't checked against measurement; in our tests larger cells changed it by up to 0.52 eV, and may change it by more where the two atoms aren't neighbours or leave their sites."}, "notes": ["Two nearby atoms of unlike elements, from among Cr, Ni and Zn, were exchanged in a ferrimagnetic supercell of 84 atoms that repeats every 12.1 Å, and all atoms were relaxed in the fixed cell.", "Only the neutral defect was calculated, though in a crystal with a gap a charged one may cost less.", "The remaining notes are on the crystal's structure and ground state.", "r²SCAN's large moments can open a gap in a chalcogenide or pnictide of Fe, Co or Ni that is really a metal, as FeSe is, though a real gap may also be over twice as wide.", "r²SCAN can choose the wrong magnetic order, or give one to a crystal that really has none."], "caution": "Some of these results are doubtful; see the notes after them.", "values": {"energy_to_exchange_two_nearby_atoms_eV": -0.01}, "structure": {"cell": {"a": 9.935}, "sites": [["Zn", "4a", 0, 0, 0], ["Ni", "4c", 0.25, 0.25, 0.25], ["Cr", "16e", 0.6243, 0.6243, 0.6243], ["S", "16e", 0.3824, 0.3824, 0.3824], ["S", "16e", 0.8654, 0.8654, 0.8654]], "relaxed_in": "r²SCAN", "starting_structure": "a calculated one, made by putting other elements into a structure from the Materials Project or the Crystallography Open Database and relaxing it with the learned potential PET-OMat"}, "ground_state": {"method": "r²SCAN", "program": "dft", "energy_above_hull_meV_per_atom": 3, "magnetic_order": "ferrimagnetic"}, "notes_on_the_results": {"notes": ["The cheapest pair is Ni–Zn (4.43 Å), whose exchange takes −0.01 eV. Since that is below zero, the crystal is lower with some atoms exchanged than in this order.", "The mean distance to the atoms that were nearest to each site goes from 2.28 to 2.32 Å with Zn on Ni's site (4 S) and from 2.32 to 2.27 Å with Ni on Zn's site (4 S).", "The exchanged atoms' moments: Ni −1.3 μB, against −1.3 on its own site. Each is counted in a sphere whose size follows the atom's shortest bond, so part of a change can come from that. The crystal's gap in r²SCAN is 0.33 eV, and the swap leaves no level deep in it, and no free electrons or holes.", "The swap is set against the supercell relaxed without it, which lies 0.03 eV under the undistorted crystal. A learned potential (PET-OMat) gave DFT its first guesses, and found no other low minimum by pushing the atoms around this pair, leaving aside any in which it goes back. Also relaxed: Ni–Zn (4.26 Å), 0.02 eV higher. Further pairs were relaxed only with that potential, which puts Cr–Ni (4.11 Å), Cr–Ni (4.13 Å), Cr–Ni (4.09 Å) and 2 more higher, though it can misrank them.", "The remaining notes are on the crystal's structure and ground state.", "A distortion to a lower symmetry strains the crystal by up to 1.3% and shifts atoms by up to 0.05 Å, which is averaged out in the structure that is given."]}, "run_times": {"this_property": ["The learned potential PET-OMat, relaxations of a supercell with an antisite pair (84 atoms, 7 defect positions): 31 s on 16 vCPUs (Intel Xeon).", "r²SCAN relaxation in a fixed cell, 3 runs (84 atoms, 8 k-points, spin-polarised): from 2.8 min (5 steps) to 5.1 min (14 steps) on 16 vCPUs (Intel Xeon), summing to 12 min.", "r²SCAN single point, 6 runs (spin-polarised): from 34 s (28 atoms, 81 k-points) to 5.8 min (84 atoms, 3×3×3 k-mesh) on 16 vCPUs (Intel Xeon), summing to 19 min.", "r²SCAN single point (28 atoms, 24 k-points, spin-polarised): 48 s on 4 vCPUs (Intel Xeon).", "Together these used 8.4 vCPU-hours.", "Its runs, timed or not, include those on the perfect crystal."]}}